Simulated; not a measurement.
{"formula": "YPaV2O8", "space_group": "I-4m2", "property": "electric field gradients and quadrupole couplings", "method": {"name": "r²SCAN", "program": "dft", "known_error": "In our tests on 74 crystals, none a known magnet or with a U, 83 quadrupole couplings lay typically 10% from the measured ones, but small ones can be far off, and in four salts with nearly degenerate d orbitals Fe's Mössbauer splittings were mostly 1.6 to 3 times too large."}, "notes": ["The gradients are for atoms at rest. Vzz is the tensor's principal value of largest size. A coupling is the size of eQVzz/h, for the isotope's tabulated quadrupole moment Q (Stone, IAEA, INDC(NDS)-0833, 2021). A site's number counts its element's sites in the structure's order.", "Spin–orbit coupling is left out, which can move the gradients at and beside Pa. In our tests it moved some heavy elements' by next to nothing, and Bi's in Bi₂Se₃ by over half.", "The gradients are those of the magnetic state, whose order, uneven filling of the orbitals or slight distortion can give a site a gradient or an asymmetry that the structure's symmetry forbids. Where it makes a site's atoms differ, the largest is given. An NQR line leaves out the hyperfine field of that order, which would split it.", "The remaining notes are on the crystal's structure and ground state.", "Few compounds of Pa have been made, so a missing competing phase is likelier than usual.", "r²SCAN can choose the wrong magnetic order, or give one to a crystal that really has none."], "caution": "Some of these results are doubtful; see the notes after them.", "values": {"sites": {"Y": {"Vzz_1e21_V_per_m2": 2.15, "asymmetry": 0.0}, "Pa": {"Vzz_1e21_V_per_m2": null}, "V1": {"Vzz_1e21_V_per_m2": -5.7, "asymmetry": 0.0, "Vzz_axis": "along c", "isotope": "51V", "quadrupole_coupling_size_MHz": 7.17, "highest_NQR_line_MHz": 1.54}, "V2": {"Vzz_1e21_V_per_m2": -5.05, "asymmetry": 0.0, "Vzz_axis": "along c", "isotope": "51V", "quadrupole_coupling_size_MHz": 6.35, "highest_NQR_line_MHz": 1.36}, "O1": {"Vzz_1e21_V_per_m2": 2.17, "asymmetry": 0.79, "isotope": "17O", "quadrupole_coupling_size_MHz": 1.35, "highest_NQR_line_MHz": 0.368}, "O2": {"Vzz_1e21_V_per_m2": 1.73, "asymmetry": 0.91, "isotope": "17O", "quadrupole_coupling_size_MHz": 1.07, "highest_NQR_line_MHz": 0.287}}}, "structure": {"cell": {"a": 7.05, "c": 6.511}, "sites": [["Y", "2a", 0, 0, 0], ["Pa", "2c", 0, 0.5, 0.25], ["V", "2b", 0, 0, 0.5], ["V", "2d", 0, 0.5, 0.75], ["O", "8i", 0.1958, 0, 0.6908], ["O", "8i", 0.3167, 0, 0.0794]], "relaxed_in": "r²SCAN", "starting_structure": "a calculated one from the Alexandria database"}, "ground_state": {"method": "r²SCAN", "program": "dft", "energy_above_hull_meV_per_atom": 75, "magnetic_order": "ferromagnetic"}, "notes_on_the_results": {"notes": ["In 10²¹ V/m², Vzz comes out as +65.5 (asymmetry 0.00) at Pa. That isn't given as a value, since the f shell may be partly filled, and this calculation can't be relied on for which of its orbitals are filled.", "By Löwdin's projections, V1's d orbitals hold 3.33 electrons, and dxy + dx²−y² − (dxz + dyz)/2 − dz² is −0.06, with z along the axis of Vzz; V2's d orbitals hold 3.27 electrons, and dxy + dx²−y² − (dxz + dyz)/2 − dz² is 0.00, with z along the axis of Vzz. These counts move charge from anions to cations, so they compare only between sites with like neighbours, and to about 0.03 electron. A positive imbalance makes Vzz more positive, but uneven p orbitals, which aren't counted, often outweigh it.", "Where the asymmetry is near 1, Vzz's sign and axis say little.", "The remaining notes are on the crystal's structure and ground state.", "Without a U, the gap in r²SCAN of a compound with moments on an open d shell can be several times too narrow."]}, "run_times": {"this_property": ["r²SCAN single point with electric field gradients (12 atoms, 768 k-points, spin-polarised): 21 s on 16 vCPUs (AMD EPYC).", "r²SCAN single point (12 atoms, 768 k-points, spin-polarised): 18 s on 16 vCPUs (AMD EPYC).", "Together these used 10 vCPU-minutes."]}}